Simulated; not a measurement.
{"material": "P-6m2 MoP(10-10) on I-42m V₃S(110)", "family": "joints between two conductors", "design": {"substrate": "V3S", "film": "MoP", "fit": 1}, "method": "One abrupt interface between two stoichiometric slabs in vacuum, at 0 K, with the film strained to the substrate. Indices are on the axes of each space group's standard setting. Each crystal was relaxed beforehand in r²SCAN+rVV10 in VASP. The learned potential PET-MAD ranked its faces and endings, and with D3 chose the arrangement, and but for magnetic metals and some other magnets set the film's thinning and inner displacements and each slab's far face, which DFT holds as they are. r²SCAN+rVV10 in our DFT code (PAW, 480 eV, dipole correction) relaxed up to 6 Å on each side of the interface, and the same atoms of each slab alone, for up to three pairs of endings. The values are those of the pair with the highest work of separation less the cost of its two cuts, which is the potential's less what the bare slabs gain in DFT.", "check_against_measurements": {"summary": "The works were compared with published values for 30 pairs. The 6 pairs of solid elements, whose values rest on estimated surface energies, were 0.27 J/m² off (root mean square), but the 24 of a metal on a carbide, nitride or boride, mostly measured as liquid drops and then raised by 28% (the median by which the solid metals' calculated surface energies exceed their liquids' measured surface tensions), were 1.3 J/m² too high on average, and their differences hardly beat predicting none (1.15 against 1.26 J/m²). The work functions of 41 faces, nearly all of elements, were 0.31 eV off, and 0.11 eV too low on average. Works between other compounds, and the distance, are unchecked. About a fifth of the library was added after this comparison: most of its magnets, ordered alloys and semimetals, every crystal of over 24 atoms, and those with Pr, Nd or a noble gas.", "properties": {"work of separation": {"bar": "missed, with an error in a change of 1.18 J/m², against a bar of 0.45 and 1.44 for predicting no change", "least_change_taken_as_resolved": "1.45 J/m²"}, "contact potential": {"bar": "missed, with an error in a change of 0.41 eV, against a bar of 0.30 and 0.82 for predicting no change", "least_change_taken_as_resolved": "0.45 eV"}}}, "warnings": ["Nothing tests how far the two crystals would react in time, or whether this interface could be grown. Other faces, endings or oxygen contents can give very different values."], "substrate": {"formula": "V3S", "space_group": "I-42m", "lattice_lengths_A": [9.382, 9.382, 4.521], "face": "(110)", "cells_in_the_ending": 1, "outer_planes_before_relaxing": "V₃, S₂ at 0.7 Å, V at 1.4 Å, V₄ at 2.7 Å", "on_the_relaxed_bare_face": "each element's outermost atom lies at a depth of 0.0 Å for V and 0.1 Å for S", "bare_work_function_eV": 3.57}, "film": {"formula": "MoP", "space_group": "P-6m2", "lattice_lengths_A": [3.229, 3.229, 3.18], "face": "(10-10)", "cells_in_the_ending": 1, "outer_planes_before_relaxing": "P, Mo at 0.9 Å, P at 2.8 Å", "on_the_relaxed_bare_face": "each element's outermost atom lies at a depth of 0.0 Å for P and 1.1 Å for Mo", "note": "The lattice lengths are the unstrained crystal's, and the bare levels the strained film's.", "bare_work_function_eV": 5.41}, "fit": "3 cells of MoP(10-10) on 1 of V₃S(110), with [1-213] along [001], in 30.0 Å² and 62 atoms; the film is strained by +0.0% and −2.6% in the plane and +0.8% along its normal", "values": {"work_of_separation_J_per_m2": 3.72, "shortest_distance_across_A": 2.36, "contact_potential_eV": 1.84}, "standard_errors": {}, "definitions": {"work_of_separation_J_per_m2": "The energy to part the interface into two relaxed slabs, with the film still strained.", "shortest_distance_across_A": "The shortest distance between an atom of the substrate and one of the film.", "contact_potential_eV": "The film's work function less the substrate's, on the bare faces that join."}, "search": ["the learned potential PET-MAD, with D3's dispersion, relaxed 32 placings, and has a work of separation of 4.13 J/m² for this one", "V₃S ends, before relaxing and in one cell of its face, in V₃, S₂ at 0.7 Å, V at 1.4 Å, V₄ at 2.7 Å", "MoP ends, before relaxing and in one cell of its face, in P, Mo at 0.9 Å, P at 2.8 Å"], "other_endings": [], "bonding": "shortest distance across 2.36 Å (P–V, the film's atom first); contacts within 1.17 times their covalent radii and 0.7 Å of both atoms' shortest: P–V 26.7 per nm² at 2.36–2.91 Å, Mo–V 3.3 per nm² at 2.88 Å", "structure": {"cell_A": [[4.521, 0.0, 0.0], [2.261, 6.634, 0.0], [0.0, 0.0, 38.4]], "symbols": "V V V S S V V V V V V S S V V V V V V S S V V V V V V S S V V V Mo P Mo P Mo P Mo P Mo P Mo P Mo P Mo P Mo P Mo P Mo P Mo P Mo P Mo P Mo P", "substrate_atoms": 32, "positions_from_the_learned_potential_A": [[5.49, 6.63, 6.57], [2.3, 2.43, 6.87], [4.56, 4.2, 6.87], [4.58, 1.86, 6.7], [2.32, 4.76, 6.7], [3.44, 6.63, 7.66], [3.38, 1.24, 8.91], [5.64, 5.39, 8.91], [1.06, 2.59, 8.92], [3.31, 4.04, 8.92], [3.49, 6.63, 10.14], [2.28, 4.74, 10.86], [4.54, 1.9, 10.86], [4.52, 4.26, 11.26], [2.26, 2.37, 11.26], [3.43, 0.0, 11.55], [3.43, 6.63, 12.87], [4.54, 2.39, 13.15], [2.23, 4.31, 13.18], [2.28, 1.91, 13.54], [4.49, 4.7, 13.69], [3.43, 0.03, 14.32], [1.06, 1.29, 15.44], [3.3, 5.55, 15.54], [3.47, 2.78, 15.32], [5.68, 4.08, 15.6], [3.43, 0.28, 16.9], [4.53, 4.9, 17.39], [2.2, 2.33, 17.17], [2.27, 4.5, 18.1], [4.51, 2.54, 17.98], [1.2, 0.28, 18.04], [1.09, 1.13, 31.83], [5.61, 3.34, 31.09], [4.48, 2.23, 29.19], [4.47, 4.45, 28.24], [1.08, 1.13, 26.37], [5.6, 3.34, 25.42], [4.48, 2.24, 23.57], [4.46, 4.44, 22.63], [3.38, 3.29, 20.75], [5.64, 3.39, 19.85], [3.35, 3.34, 31.83], [3.35, 5.55, 31.09], [2.21, 4.45, 29.19], [4.47, 0.02, 28.24], [3.34, 3.34, 26.37], [3.34, 5.55, 25.42], [2.21, 4.45, 23.56], [4.48, 0.04, 22.63], [5.61, 5.56, 20.85], [3.32, 5.53, 19.94], [5.61, 5.55, 31.83], [3.35, 1.13, 31.09], [2.21, 0.02, 29.19], [2.21, 2.23, 28.24], [5.6, 5.55, 26.37], [3.34, 1.13, 25.42], [2.21, 0.03, 23.57], [2.23, 2.23, 22.6], [1.09, 1.14, 20.75], [3.35, 1.04, 19.56]], "relaxed_positions_A": [[5.49, 6.63, 6.57], [2.3, 2.43, 6.87], [4.56, 4.2, 6.87], [4.58, 1.86, 6.7], [2.32, 4.76, 6.7], [3.44, 6.63, 7.66], [3.38, 1.24, 8.91], [5.64, 5.39, 8.91], [1.06, 2.59, 8.92], [3.31, 4.04, 8.92], [3.49, 6.63, 10.14], [2.28, 4.74, 10.86], [4.54, 1.9, 10.86], [4.52, 4.26, 11.26], [2.26, 2.37, 11.26], [3.43, 0.0, 11.55], [3.43, 6.63, 12.87], [4.53, 2.38, 13.16], [2.25, 4.28, 13.18], [2.27, 1.91, 13.58], [4.52, 4.71, 13.64], [3.42, 0.01, 14.36], [1.06, 1.22, 15.47], [3.31, 5.48, 15.52], [3.45, 2.72, 15.42], [5.68, 4.0, 15.55], [3.41, 0.13, 16.94], [4.52, 4.74, 17.37], [2.2, 2.19, 17.24], [2.28, 4.37, 18.11], [4.52, 2.44, 18.03], [1.22, 0.16, 18.08], [1.1, 1.03, 31.93], [5.62, 3.24, 31.19], [4.49, 2.14, 29.29], [4.48, 4.35, 28.34], [1.09, 1.04, 26.47], [5.62, 3.25, 25.52], [4.49, 2.14, 23.66], [4.46, 4.34, 22.71], [3.4, 3.19, 20.81], [5.66, 3.28, 19.92], [3.36, 3.24, 31.93], [3.36, 5.45, 31.19], [2.23, 4.35, 29.29], [4.48, -0.07, 28.34], [3.35, 3.25, 26.47], [3.35, 5.46, 25.52], [2.21, 4.36, 23.66], [4.49, -0.05, 22.71], [5.62, 5.46, 20.9], [3.32, 5.41, 19.99], [5.62, 5.45, 31.93], [3.36, 1.03, 31.19], [2.23, -0.07, 29.29], [2.22, 2.14, 28.34], [5.62, 5.46, 26.47], [3.35, 1.04, 25.52], [2.22, -0.07, 23.65], [2.24, 2.14, 22.68], [1.11, 1.02, 20.83], [3.38, 0.94, 19.6]], "largest_force_eV_per_A": 0.06}, "run_times": ["structure search with the learned potential PET-MAD and D3 (62 atoms): 95 s on 16 vCPUs (Intel Xeon).", "r²SCAN+rVV10 relaxation of a slab in our DFT code, 3 runs (30 to 62 atoms): 48 to 183 s each on 16 vCPUs (AMD EPYC).", "r²SCAN+rVV10 single point of a slab in our DFT code, 3 runs (30 to 62 atoms): 25 to 102 s each on 16 vCPUs (AMD EPYC)."]}